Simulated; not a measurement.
{"formula": "SrNi2Ir", "space_group": "R-3m", "property": "magnetic moments under pressure", "method": {"name": "r²SCAN, from cells of slightly less and more volume with the shape and atoms relaxed, at 0 K", "program": "dft", "known_error": "In our tests of r²SCAN on three strongly magnetic metals, the net moment's fall with pressure was within 12% of the measured one in two of them, but three times too small in YFe₂, and in 29 crystals whose d ln m/d ln V was 1 or more, another meta-GGA found no magnetic order in half, and typically differed by a factor of two in the rest."}, "notes": ["The values leave out spin–orbit coupling.", "The remaining notes are on the crystal's structure and ground state.", "The magnetic orders were compared without spin–orbit coupling, which is strong on Ir, and can change which is lowest."], "caution": "The crystal's structure or ground state is in some doubt; see the notes after the results.", "values": {"log_moment_slope_with_log_volume": 2.53, "hydrostatic_bulk_modulus_GPa": 86.8}, "structure": {"cell": {"a": 4.166, "c": 15.464}, "sites": [["Sr", "3a", 0, 0, 0], ["Ni", "6c", 0, 0, 0.184], ["Ir", "3b", 0, 0, 0.5]], "relaxed_in": "r²SCAN", "starting_structure": "a calculated one from the Alexandria database"}, "ground_state": {"method": "r²SCAN", "program": "dft", "energy_above_hull_meV_per_atom": 23, "magnetic_order": "ferromagnetic", "kind_of_order_is_decided_in_this_method": false}, "notes_on_the_results": {"notes": ["With 2% less and more volume (steps of 0.02 in ln V), and the shape and atoms relaxed, in the same magnetic order, the pressure changes by +1.80 and −1.68 GPa, which is a bulk modulus of 86.8 GPa. Each 1% of volume changes a by 0.21% and c by 0.59%.", "The integral of the spin density's size, which is 0.32 μB per atom, changes by −4.81% when squeezed and by +5.30% when stretched, so d ln m/d ln V is 2.53. The net moment changes by −0.041 and +0.046 μB per formula unit.", "The remaining notes are on the crystal's structure and ground state.", "The magnetic order is undecided, since the lowest states are too close to rank with confidence. DFT often gives a metal weak moments that the real one lacks, so this one's may not be real."]}, "run_times": {"this_property": ["r²SCAN relaxation in a fixed cell, 5 runs (4 atoms, 3,125 k-points, spin-polarised): from 16 s (1 step) to 28 s (3 steps) on 16 vCPUs (AMD EPYC), summing to 1.9 min."]}}